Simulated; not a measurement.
{"conductor": "W (bcc)", "grain_boundary": "asymmetric 35.4° boundary (1 -4 1)/(-11 -4 5) (Σ27)", "guest": "C", "series": ["One C atom in each repeat of the asymmetric 35.4° boundary (1 -4 1)/(-11 -4 5) (Σ27) of W (bcc)"], "method_of_the_energies": "Plane-wave PAW DFT in our DFT code, at 0 K, without vibrations or spin–orbit coupling. The periodic cell has 244 atoms, and two boundaries about 15 Å apart, which an inversion makes alike. r²SCAN relaxed its atoms (to 0.015 eV/Å, on a coarser mesh, and without the program's test for saddles) and its third vector. The energies are single points on a mesh of 16 k-points in the whole zone, in a single layer along the normal, with a Gaussian smearing of 0.15 eV extrapolated to none, and with the search for lower electronic states on. Those in PBEsol and RPBE are on r²SCAN's structures, scaled evenly to each method's own bulk volume. The plane waves fade out smoothly around 540 eV in r²SCAN, 510 eV in PBEsol and 510 eV in RPBE. The segregation energy is the cost of moving the guest to the boundary from the perfect crystal, so a negative one favours the boundary. In the perfect crystal the guest has the lowest of 2 forms that r²SCAN relaxed, in holes that a learned potential proposed or in an atom's place. That cell is fixed, and has 144 sites and 64 k-points. Any of the host's atoms that are gained or lost count at the bulk's energy. The clean boundary has the same cutoffs and k-points.", "method_of_the_resistance": "Landauer transmission at zero bias between two semi-infinite perfect crystals, from plane-wave PAW DFT in our DFT code, in r²SCAN, PBEsol and LAK (the meta-GGA of Lebeda, Aschebrock and Kümmel), all on one structure. The junction's potential comes from a slab of 365 atoms, with about 15 Å or more of each crystal, k-points that span 38 Å or more, a Gaussian smearing of 0.1 eV and no search for lower electronic states. Each crystal's potential comes from a bulk run of its own. The plane waves fade out smoothly around 540 eV in r²SCAN, 510 eV in PBEsol and 570 eV in LAK. The conductance per area, G, is averaged over the electrons' energies at 300 K, with the atoms at rest, and is summed over 42 inequivalent k-points in r²SCAN, on a fixed mesh of 10×8. With G₁ and G₂ the perfect crystals' ballistic conductances, the specific resistance is 1/G − (1/G₁ + 1/G₂)/2, a formula that takes the arriving electrons' directions to be randomised. 1 fΩ m² is 10⁻¹⁵ Ω m². The junction is one boundary of the periodic cell, cut midway to the next on each side, and not relaxed again. The program's second, refined self-consistent run was left out.", "structure_found_by": "The clean boundary is the lowest that r²SCAN relaxed after a search on learned potentials. The learned potential PET-MAD relaxed one C atom in each of 226 of the boundary's holes, which gave 77 unlike sites that lie within 4 Å of its plane and beside a disturbed atom. This series takes that potential's three lowest, and others spread evenly over its ranks. This one was number 11 from the lowest, and r²SCAN relaxed it, with no annealing. The guests repeat with the cell.", "tests": "For three lone O and C atoms at such boundaries in Ru and Cu, finer meshes at the boundary changed the segregation energy by at most 0.025 eV (2.5%). A finer sum over k-points, with 15 Å of each crystal in place of 11, changed the added resistance by at most 3% of itself. Thicker grains weren't tested with a guest. Without one, grains about 1.7 times as thick changed the resistance by 7% in MoSi2, by 4% in Cu and by under 2% in seven other conductors. On 15 ordered grain boundaries in 11 conductors, 25 Å of each crystal in the slab changed the resistance by at most 0.5%. As a second code, SIESTA with TBtrans repeated 21 of our smaller general boundaries and faults in PBEsol, on the same structures and by the same formula. Of those, 9 had guests, and all were drawn at random. Our DFT code's whole resistance differed from SIESTA's by a median 0.9%, and by at most 19%.", "lab_check": "We found no usable measurement of what a known amount of an impurity adds to a boundary's resistance. On elemental metals' clean boundaries this method missed its lab check, as in earlier studies, since real polycrystals resisted up to several times as much. These energies haven't been compared with measurements.", "geometry": {"chosen": "At random, from the boundaries with unlike planes on the two sides that fit a small periodic cell, are turned by over 15° and lie over 10° from a symmetric one, leaving out those near Σ3 to Σ11. It stands for a general boundary, but isn't a draw from a real film's.", "lower grain": {"plane": "(1 -4 1)", "along_x": "[-1 -1 -3]"}, "upper grain": {"plane": "(-11 -4 5)", "along_x": "[-1 -1 -3]"}, "disorientation_deg": 35.4, "that_smallest_equivalent_rotation's_axis_from_the_boundary's_normal_deg": 18, "sigma": 27, "largest_strain_of_either_grain_in_the_plane_percent": 0.0, "r²SCAN_lattice_constants_A": [3.169, 3.169, 3.169]}, "guests_per_nm2": 0.78, "segregation_energy_eV": {"r²SCAN": -2.4, "PBEsol": -2.38, "RPBE": -2.25}, "resistance": {"r²SCAN": {"specific_resistance_fOhm_m2": 1.55, "conductance_per_fOhm_m2": 0.3673, "perfect_crystal's_ballistic_conductance_per_fOhm_m2": {"lower grain": 0.867, "upper grain": 0.846}, "percent_of_channels_reflected": {"lower grain": 57.6, "upper grain": 56.6}, "percent_that_must_reflect_for_want_of_a_channel_at_the_same_wavevector_of_this_cell": {"lower grain": 6.0, "upper grain": 3.0}, "change_in_the_resistance_on_every_other_k_point_percent": 0.8}, "PBEsol": {"specific_resistance_fOhm_m2": 1.45, "conductance_per_fOhm_m2": 0.3981, "perfect_crystal's_ballistic_conductance_per_fOhm_m2": {"lower grain": 0.948, "upper grain": 0.93}, "percent_of_channels_reflected": {"lower grain": 58.0, "upper grain": 57.2}, "percent_that_must_reflect_for_want_of_a_channel_at_the_same_wavevector_of_this_cell": {"lower grain": 6.0, "upper grain": 4.0}, "change_in_the_resistance_on_every_other_k_point_percent": -0.5}, "LAK": {"specific_resistance_fOhm_m2": 1.77, "conductance_per_fOhm_m2": 0.3222, "perfect_crystal's_ballistic_conductance_per_fOhm_m2": {"lower grain": 0.764, "upper grain": 0.735}, "percent_of_channels_reflected": {"lower grain": 57.8, "upper grain": 56.2}, "percent_that_must_reflect_for_want_of_a_channel_at_the_same_wavevector_of_this_cell": {"lower grain": 7.0, "upper grain": 3.0}, "change_in_the_resistance_on_every_other_k_point_percent": 1.7}, "PBEsol+SOC": {"no_result": "It ran out of memory."}}, "its_range_across_methods_as_percent_of_their_mean": 20.3, "resistivity_that_one_such_boundary_across_a_line_every_10_nm_would_add_uOhm_cm": {"r²SCAN": 15.5, "PBEsol": 14.5, "LAK": 17.7}, "the_clean_boundary": {"r²SCAN_energy_J_m2": 2.85, "specific_resistance_fOhm_m2": {"r²SCAN": 1.45, "PBEsol": 1.36, "LAK": 1.66}}, "added_resistance": {"fOhm_m2": {"r²SCAN": 0.102, "PBEsol": 0.082, "LAK": 0.113}, "as_percent_of_the_clean": {"r²SCAN": 7.1, "PBEsol": 6.0, "LAK": 6.8}, "agreement": "Every method has the resistance rise.", "fOhm_m2_on_every_other_k_point": {"r²SCAN": 0.097, "PBEsol": 0.09, "LAK": 0.118}}, "the_boundary": {"about": "In r²SCAN, against the perfect crystal with as many atoms. An atom is disturbed if its dozen or so nearest neighbours lie, as a root mean square, over 0.27 Å from their places on either side. Those counts, the distances and the holes are of the host's atoms alone. A guest's neighbours reach to 1.25 times its shortest bond to another element, allowing for the atoms' sizes.", "guests": [{"height_over_the_boundary's_plane_A": 1.4, "neighbours_A": [["W", 2.09], ["W", 2.1], ["W", 2.12], ["W", 2.16], ["W", 2.24], ["W", 2.32]], "Voronoi_volume_A3": 10.6, "Bader_charge_e": -1.66}], "the_guest_in_the_bulk": {"sort": "an added atom", "neighbours_A": [["W", 1.93], ["W", 1.93], ["W", 2.2], ["W", 2.2], ["W", 2.2], ["W", 2.2]], "Voronoi_volume_A3": 9.3, "Bader_charge_e": -1.73}, "farthest_that_a_host_atom_moved_A": 0.28, "with_the_guests": {"repeat's_area_A2": 127.8, "excess_volume_A3_per_A2": 0.34, "disturbed_atoms_per_nm2": 40.7, "thickness_of_their_layer_A": 7.3, "change_in_pairs_within_3.83_A_per_nm2": {"W–W": -10.2}, "shortest_distances_A": {"W–W": {"here": 2.54, "in_the_bulk": 2.74}}, "roomiest_hole's_distance_to_its_atoms_A": {"here": 2.13, "in_the_bulk": 1.77}}, "clean": {"repeat's_area_A2": 127.8, "excess_volume_A3_per_A2": 0.29, "disturbed_atoms_per_nm2": 37.6, "thickness_of_their_layer_A": 6.4, "change_in_pairs_within_3.83_A_per_nm2": {"W–W": -9.4}, "shortest_distances_A": {"W–W": {"here": 2.55, "in_the_bulk": 2.74}}, "roomiest_hole's_distance_to_its_atoms_A": {"here": 2.11, "in_the_bulk": 1.77}}}, "structure": {"repeat_in_the_plane_A": [[10.5103, 0.0, 0.0], [0.4777, 12.1613, 0.0]], "lower_crystal": {"fills_the_heights_below_A": -0.373, "vectors_A": [[-1.911, -4.0538, 0.0], [5.2552, 0.0, 0.0], [-2.8664, -1.126, 0.7469]], "atoms_A": [["W", 5.494, 6.081, 0.0]]}, "atoms_between_A": [["W", 2.156, 10.143, -0.015], ["W", 7.411, 10.143, -0.016], ["W", 5.494, 6.081, 0.0], ["W", 0.239, 6.081, 0.0], ["W", 8.832, 2.018, 0.015], ["W", 3.577, 2.018, 0.016], ["W", 9.801, 9.017, 0.728], ["W", 4.546, 9.015, 0.728], ["W", 7.88, 4.947, 0.757], ["W", 2.624, 4.947, 0.76], ["W", 0.711, 0.9, 0.768], ["W", 5.965, 0.9, 0.768], ["W", 6.938, 7.888, 1.464], ["W", 1.684, 7.888, 1.466], ["W", 8.831, 11.943, 1.497], ["W", 3.576, 11.94, 1.499], ["W", 5.007, 3.821, 1.508], ["W", 10.264, 3.819, 1.509], ["W", 9.324, 6.75, 2.221], ["W", 4.065, 6.748, 2.222], ["W", 5.966, 10.828, 2.23], ["W", 0.709, 10.828, 2.232], ["W", 7.389, 2.703, 2.263], ["W", 2.134, 2.7, 2.266], ["W", 8.366, 9.7, 2.956], ["W", 3.112, 9.698, 2.957], ["W", 6.443, 5.619, 2.982], ["W", 1.19, 5.617, 2.985], ["W", 4.509, 1.579, 3.015], ["W", 9.766, 1.58, 3.017], ["W", 5.519, 8.556, 3.679], ["W", 10.777, 8.557, 3.68], ["W", 8.824, 4.488, 3.753], ["W", 3.568, 4.484, 3.765], ["W", 6.911, 0.472, 3.774], ["W", 1.654, 0.47, 3.779], ["W", 7.901, 7.415, 4.411], ["W", 2.646, 7.409, 4.422], ["W", 5.94, 3.377, 4.507], ["W", 4.513, 11.521, 4.513], ["W", 9.769, 11.525, 4.514], ["W", 0.694, 3.374, 4.515], ["W", 6.95, 10.409, 5.167], ["W", 1.697, 10.407, 5.169], ["W", 5.024, 6.288, 5.206], ["W", 10.288, 6.287, 5.209], ["W", 8.294, 2.26, 5.285], ["W", 3.039, 2.25, 5.292], ["W", 9.394, 9.191, 5.808], ["W", 4.136, 9.191, 5.812], ["W", 7.407, 5.201, 5.965], ["W", 2.16, 5.19, 5.989], ["W", 5.385, 1.174, 6.032], ["W", 0.125, 1.177, 6.052], ["W", 6.538, 8.117, 6.608], ["W", 1.289, 8.11, 6.621], ["W", 9.78, 4.036, 6.758], ["W", 4.509, 4.016, 6.808], ["W", 10.665, 11.125, 7.38], ["W", 5.407, 11.136, 7.387], ["W", 8.884, 7.02, 7.403], ["W", 3.623, 6.999, 7.426], ["W", 6.814, 2.981, 7.497], ["W", 1.602, 2.951, 7.552], ["W", 7.712, 0.498, 7.585], ["W", 2.434, 0.492, 7.595], ["W", 8.053, 10.068, 7.779], ["W", 2.799, 10.057, 7.786], ["W", 5.997, 5.942, 8.167], ["W", 0.781, 5.907, 8.196], ["W", 10.531, 8.808, 8.731], ["W", 5.29, 8.816, 8.733], ["W", 8.315, 4.638, 8.839], ["W", 4.831, 1.367, 8.942], ["W", 3.096, 4.565, 8.944], ["W", 10.054, 1.377, 8.975], ["W", 6.727, 11.155, 9.684], ["W", 1.456, 11.128, 9.687], ["W", 2.717, 8.649, 9.94], ["W", 7.967, 8.663, 9.941], ["C", 9.022, 3.056, 10.031], ["W", 5.661, 4.069, 10.122], ["W", 0.394, 4.016, 10.15], ["W", 9.55, 6.524, 10.21], ["W", 4.295, 6.513, 10.222], ["W", 7.273, 1.815, 10.276], ["W", 1.969, 1.764, 10.308], ["W", 3.887, 11.575, 10.573], ["W", 9.146, 11.569, 10.61], ["W", 5.206, 9.276, 11.239], ["W", 10.463, 9.263, 11.248], ["W", 6.656, 6.876, 11.3], ["W", 1.387, 6.876, 11.305], ["W", 8.116, 4.549, 11.556], ["W", 2.854, 4.603, 11.593], ["W", 4.302, 2.288, 11.618], ["W", 9.61, 2.198, 11.839], ["W", 5.734, 0.004, 12.007], ["W", 0.981, 12.129, 12.039], ["W", 7.632, 9.802, 12.338], ["W", 2.384, 9.794, 12.34], ["W", 9.03, 7.436, 12.638], ["W", 3.779, 7.453, 12.647], ["W", 5.265, 5.104, 12.771], ["W", 10.507, 5.104, 12.79], ["W", 6.679, 2.784, 12.964], ["W", 1.455, 2.789, 12.971], ["W", 2.883, 0.485, 13.193], ["W", 8.117, 0.467, 13.219], ["W", 4.765, 10.336, 13.566], ["W", 10.023, 10.32, 13.582], ["W", 6.195, 7.968, 13.832], ["W", 0.938, 7.963, 13.845], ["W", 7.628, 5.639, 14.048], ["W", 2.374, 5.645, 14.057], ["W", 3.828, 3.319, 14.235], ["W", 9.072, 3.317, 14.251], ["W", 5.251, 1.011, 14.469], ["W", 10.521, 0.992, 14.509], ["W", 7.16, 10.834, 14.781], ["W", 1.911, 10.827, 14.793], ["W", 8.585, 8.508, 15.082], ["W", 3.327, 8.504, 15.088], ["W", 4.765, 6.177, 15.304], ["W", 10.025, 6.175, 15.311]], "upper_crystal": {"fills_the_heights_above_A": 15.402, "vectors_A": [[-5.2552, 0.0, 0.0], [-0.4777, -12.1613, 0.0], [1.4332, -2.3272, 0.249]], "atoms_A": [["W", 6.202, 3.851, 15.527]]}}, "run_times": ["relaxations of the guest in the boundary's holes, on the learned potential PET-MAD (244 atoms): 573 s on 32 vCPUs (AMD EPYC).", "r²SCAN relaxation of the boundary with its guest, in our DFT code (244 atoms): 364 s on 32 vCPUs (AMD EPYC).", "r²SCAN single points of the grains' perfect crystals, in our DFT code, 2 runs (1 atoms): 8 to 42 s each on 16 vCPUs (AMD EPYC).", "r²SCAN relaxation of the clean boundary, in our DFT code (242 atoms): 199 s on 32 vCPUs (AMD EPYC 9755).", "relaxations of the guest in the perfect crystal's holes, on the learned potential PET-MAD (145 atoms): 57 s on 32 vCPUs (AMD EPYC).", "r²SCAN relaxation of the guest in the perfect crystal, in our DFT code, 2 runs (144 to 145 atoms): 381 to 758 s each on 16 vCPUs (AMD EPYC, Intel Xeon).", "r²SCAN single point of the perfect supercell, in our DFT code (144 atoms): 247 s on 16 vCPUs (Intel Xeon).", "r²SCAN single point of the guest in the perfect crystal, in our DFT code (145 atoms): 94 s on one H100.", "r²SCAN single point of the perfect supercell, in our DFT code (144 atoms): 69 s on one H100.", "PBEsol relaxation of the bulk, in our DFT code (1 atoms): 9 s on one H200.", "PBEsol single point of the guest in the perfect crystal, in our DFT code (145 atoms): 56 s on one H100.", "PBEsol single point of the perfect supercell, in our DFT code (144 atoms): 40 s on one H100.", "RPBE relaxation of the bulk, in our DFT code (1 atoms): 7 s on one H200.", "RPBE single point of the guest in the perfect crystal, in our DFT code (145 atoms): 57 s on one H100.", "RPBE single point of the perfect supercell, in our DFT code (144 atoms): 38 s on one H100.", "r²SCAN single point of the bicrystal with its guests, in our DFT code (244 atoms): 110 s on one H100.", "PBEsol single point of the bicrystal with its guests, in our DFT code (244 atoms): 91 s on one H100.", "PBEsol single points of the grains' perfect crystals, in our DFT code (1 atoms): 43 s on 16 vCPUs (Intel Xeon).", "RPBE single point of the bicrystal with its guests, in our DFT code (244 atoms): 61 s on one H100.", "RPBE single points of the grains' perfect crystals, in our DFT code (1 atoms): 60 s on 16 vCPUs (AMD EPYC).", "r²SCAN single point of the bicrystal, in our DFT code (242 atoms): 110 s on one H100.", "PBEsol single point of the bicrystal, in our DFT code (242 atoms): 1,644 s on 32 vCPUs (AMD EPYC).", "RPBE single point of the bicrystal, in our DFT code (242 atoms): 2,799 s on 32 vCPUs (Intel Xeon).", "r²SCAN transmission in our DFT code, 2 runs (364 to 365 atoms): 568 to 618 s each on one H100.", "PBEsol transmission in our DFT code, 2 runs (364 to 365 atoms): 334 to 367 s each on one H100.", "LAK transmission in our DFT code, 2 runs (364 to 365 atoms): 682 to 694 s each on one H100.", "transmission in our DFT code, with no result as it ran out of memory, 4 runs: 129 to 432 s each on one H100.", "PBEsol+SOC transmission in our DFT code, in which at least one calculation stopped for want of memory, 4 runs: 545 to 898 s each on 32 vCPUs (AMD EPYC, Intel Xeon).", "r²SCAN relaxation of the boundary with its guests taken out again, in our DFT code (242 atoms): 175 s on 32 vCPUs (AMD EPYC)."]}